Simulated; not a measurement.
{"formula": "Ba2PdZn5", "space_group": "Cmcm", "property": "orbital make-up of the electronic states", "method": {"name": "r²SCAN, with Löwdin's projections of the states", "program": "our DFT code", "known_error": "In our tests on 61 crystals, our DFT code and VASP agreed within 0.05 eV on a centre and 1 point on a share nine times in ten, but another choice of orbitals often changes a share by 10 to 60% of itself, and typically moves a centre by 0.1 eV, or by 0.3 for an early metal's d and 0.7 for a metal's p."}, "notes": ["Our DFT code projects the states on free atoms' orbitals, made orthogonal by Löwdin's method, and our own script averages over energy, so counts and shares are approximate.", "A shell's centre is the mean energy of the middle 80% of its filled states, over all its element's atoms, and its marks are the means around their 10% and 90% points. Its count includes its share of the bonds, so a formally empty shell has one too.", "In our tests against measurement (in arXiv:1505.05245 and arXiv:2007.11150), r²SCAN put the d states of Zn and Cd 1.6 to 3.2 eV too high.", "Energies are from the Fermi level, and states are counted down to −12 eV, or −17 for Ba 5p and Zn 3d. A shell may have gaps between its marks, so its centre is a mean and needn't be a level. Weight in a distant band can pull a mark far out, and the centre too.", "Densities of states are of both spins, and are converged to about 5%, except beside narrow peaks and in dips. Those at the Fermi level are averaged over about 0.1 eV, so beside a steep edge they take in its tail.", "The empty d shell of Ba is projected on for the shares, and not for the counts.", "The d shell of Ba is wide enough to take in part of the neighbours' states, so its weight at the Fermi level can be too high.", "These states are calculated without spin–orbit coupling, which would split Ba 5p."], "caution": "Some of these results are doubtful; see the notes after them.", "values": {"filled_shells": {"Ba 5p": {"electrons_per_atom": 6.0, "centre_eV": -13.74, "lower_mark_eV": -14.1, "upper_mark_eV": -13.2}, "Pd 4d": {"electrons_per_atom": 9.7, "centre_eV": -2.72, "lower_mark_eV": -3.4, "upper_mark_eV": -2.2}, "Zn 3d": {"electrons_per_atom": 10.0, "centre_eV": -7.4, "lower_mark_eV": -7.8, "upper_mark_eV": -7.1}}, "states_at_the_fermi_level_per_eV_per_atom": 0.41, "mean_states_per_eV_per_atom_in_ranges_from_the_fermi_level": {"−1.5 to 0 eV": 0.37, "−0.3 to 0 eV": 0.46, "0 to 0.3 eV": 0.57, "0 to 1.5 eV": 0.54}, "shares_at_the_fermi_level_percent": {"Ba 5d": 41, "Pd 4d": 4, "Zn 3d": 1, "the rest": 54}, "states_at_the_fermi_level_per_eV_per_atom_of_its_element": {"Ba 5d": 0.68, "Pd 4d": 0.12, "Zn 3d": 0.004}}, "structure": {"cell": {"a": 4.727, "b": 16.764, "c": 9.338}, "sites": [["Ba", "4a", 0, 0, 0], ["Ba", "4c", 0, 0.1994, 0.25], ["Pd", "4c", 0, 0.5651, 0.25], ["Zn", "4c", 0, 0.4091, 0.25], ["Zn", "8f", 0, 0.1867, 0.6133], ["Zn", "8f", 0, 0.3446, 0.5103]], "relaxed_in": "r²SCAN", "starting_structure": "a calculated one from the Alexandria database"}, "ground_state": {"method": "r²SCAN", "program": "our DFT code", "energy_above_hull_meV_per_atom": 88, "magnetic_order": "none"}, "notes_on_the_results": {"notes": ["Within 1.5 eV of the Fermi level the density of states, per eV and atom and averaged over about 0.1 eV, is highest (0.67) at +0.35 eV. Within 1.5 eV of the Fermi level it is lowest (0.24) at −1.40 eV.", "The rest of the states lies in shells that aren't named, such as most elements' outer s, or in no orbital, as between the atoms. At the Fermi level it is so large that the named shells are a poor description. Most metals' empty p shells aren't projected on, so their neighbours' counts and shares take in part of that weight."]}, "run_times": {"this_property": ["Our DFT code, r²SCAN single point with density of states, 2 runs (16 atoms, 256 k-points, 1,575-point k-mesh for the density of states): 60 s to 2.9 min each on 16 vCPUs.", "Of these, the runs added for the analysis of the shells (methods run: r²SCAN) used 16 vCPU-minutes.", "Of these, the runs added for the analysis of the Fermi level (methods run: r²SCAN) used 47 vCPU-minutes.", "A calculation may also rest on runs that weren't added for it."]}}